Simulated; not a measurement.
{"formula": "MgCuAu14", "space_group": "P4/mmm", "property": "relaxed structure and formation energy", "method": {"name": "r²SCAN", "program": "dft", "known_error": "On alloys and other crystals with few anions or none in our tests, it missed measured formation enthalpies by 0.05 eV per atom and volumes by 1.5% on average. Its competing phases and elements may have used any of our builds. Put on one zero, their energies agreed within 0.13 meV per atom in nine of ten, but about one magnetic run in fifty ended in another state."}, "notes": ["A learned potential took the relaxation's first steps, and DFT finished it. No distortion of lower symmetry was looked for, except any that an order of spins or orbitals brings, so the crystal may be unstable against one.", "The values with spin–orbit coupling rest on a further run, with no atom moved. All the others leave it out.", "The hull is built from a list of measured and predicted phases of these elements, in the same method. Most of those were relaxed by a learned potential and then loosely by DFT, which in a few left the potential's cell as it was.", "In our tests the cohesive energies of 22 transition metals missed by 0.4 eV per atom on average, and a compound carries its elements' errors in proportion.", "The states at the Fermi level are averaged over about 0.1 eV.", "A label such as Au1 counts that element's sites, in the structure's order.", "The formation energy is relative to hcp Mg, fcc Cu and fcc Au.", "Our list of phases has no other structure of this formula, so none was compared."], "structure": {"cell": {"a": 5.765, "c": 8.243}, "sites": [["Mg", "1a", 0, 0, 0], ["Cu", "1c", 0.5, 0.5, 0], ["Au", "1b", 0, 0, 0.5], ["Au", "1d", 0.5, 0.5, 0.5], ["Au", "2e", 0, 0.5, 0.5], ["Au", "2f", 0, 0.5, 0], ["Au", "8r", 0.2513, 0.2513, 0.2422]], "relaxed_in": "r²SCAN", "before_relaxation": {"source": "a calculated one from the Alexandria database", "space_group": "P4/mmm", "cell": {"a": 5.959, "c": 8.008}, "sites": [["Mg", "1a", 0, 0, 0], ["Cu", "1c", 0.5, 0.5, 0], ["Au", "1b", 0, 0, 0.5], ["Au", "1d", 0.5, 0.5, 0.5], ["Au", "2e", 0, 0.5, 0.5], ["Au", "2f", 0, 0.5, 0], ["Au", "8r", 0.2517, 0.2517, 0.2432]]}}, "values": {"formation_energy_eV_per_atom": -0.105, "energy_above_hull_meV_per_atom": 10, "cohesive_energy_eV_per_atom": 3.45, "band_gap_eV": 0.0, "states_at_fermi_level_per_eV_per_atom": 0.27, "unenhanced_sommerfeld_coefficient_mJ_per_K2_per_mol_of_atoms": 0.63, "density_g_per_cm3": 17.25, "volume_Å3_per_atom": 17.12, "magnetic_order": "none", "formation_energy_with_spin_orbit_eV_per_atom": -0.107, "band_gap_with_spin_orbit_eV": 0.0, "states_at_fermi_level_with_spin_orbit_per_eV_per_atom": 0.28, "dimensions_of_bonding": 3, "is_polar": false, "nearest_neighbours_Å": {"Au–Au": 2.85, "Cu–Au": 2.85, "Mg–Au": 2.86}, "neighbours": {"Mg": "12 Au (8 at 2.86 and 4 at 2.88 Å) [cuboctahedron]", "Cu": "12 Au (8 at 2.85 and 4 at 2.88 Å) [cuboctahedron]", "Au1, Au2 and Au3": "12 Au at 2.88 to 2.95 Å [cuboctahedron]", "Au4": "8 Au at 2.85 Å, 2 Mg at 2.88 Å and 2 Cu at 2.88 Å [cuboctahedron]", "Au5": "1 Cu at 2.85 Å, 10 Au at 2.85 to 2.95 Å and 1 Mg at 2.86 Å [cuboctahedron]"}, "lowest_mixture_of_other_formulas": [{"formula": "MgAu10", "space_group": "C2/m", "share_of_atoms": 0.688, "formation_energy_eV_per_atom": -0.155, "structure_is_by_analogy": true}, {"formula": "CuAu2", "space_group": "I4/mmm", "share_of_atoms": 0.188, "formation_energy_eV_per_atom": -0.046, "structure_is_from": "Alexandria"}, {"formula": "Au", "share_of_atoms": 0.125}], "energy_above_that_mixture_meV_per_atom": 10}, "notes_on_the_results": {"notes": ["The relaxed crystal is itself among the listed phases, one from Alexandria.", "No lower state came from starting with parallel spins."]}, "run_times": {"relaxation_and_ground_state": ["The learned potential PET-MAD, first guess at the structure, which DFT may not use (16 atoms): 16 s on 4 vCPUs (AMD EPYC).", "r²SCAN single point, 5 runs (16 atoms): from 10 s (108 k-points, light settings) to 82 s (768 k-points) on 4 vCPUs, summing to 2.6 min.", "r²SCAN relaxation (16 atoms, 150 k-points, 6 steps): 29 s on 4 vCPUs (Intel Xeon 6975P-C).", "r²SCAN relaxation (16 atoms, 768 k-points, 6 steps): 5 s on one H100 GPU.", "r²SCAN single point with band energies (16 atoms, 245 k-points, bands at 90 k-points): 1.9 min on 4 vCPUs (Intel Xeon Platinum 8124M).", "r²SCAN single point with density of states (16 atoms, 64 k-points, 512-point k-mesh for the density of states): 18 s on 4 vCPUs (AMD EPYC 9R45).", "r²SCAN+SOC single point with density of states (16 atoms, 64 k-points, 512-point k-mesh for the density of states): 91 s on 4 vCPUs (AMD EPYC 9R45).", "Together these used 28 vCPU-minutes and 5 s of an H100."]}}